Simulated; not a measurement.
{"material": "amorphous SiO₂/largely crystalline HfO₂ with an oxide layer of 75% La and 25% Ba", "family": "dipole layers between amorphous silica and largely crystalline hafnia", "design": {"dopant": "La", "codopant": "Ba", "share": 25}, "added_cations_1e14_per_cm2": {"Ba": 1.81, "La": 5.44}, "method": "Learned potentials made this structure. NEP89 quenched the two films, and PET-MAD relaxed them, and then, with every mass set to 25 u, melted the middle of the stack at 5000 K, held it at 3200 K for 4.5 ps, cooled it to 1400 K in 9 ps and then to 100 K, and relaxed it. r²SCAN at 500 eV (PAW, Γ point, dipole correction) then relaxed it for up to 12 steps, towards 0.12 eV/Å. Atoms tagged 0 stayed where the potentials put them, and those tagged 2 moved as one body. The undoped stacks' and crystalline oxides' values were calculated beforehand in the DFT code, with the same PAW files. A threshold shift is the vacuum step of a blank, which is the same stack with a layer of HfO₂, less this stack's.", "check_against_measurements": "This method missed its check: for six elements, differences between mean shifts were 0.32 V off, where 0.25 was allowed and predicting no change gives 0.44. That supports a large change's direction, and not its size. The other quantities are unchecked. No measured shift was compared for Ba.", "limits": "There is no silicon channel, gate metal or fixed charge, and the layer was put at the interface by hand. The potentials have no explicit long-range electrostatics. PET-MAD's energies favour large dipoles more than r²SCAN's do, so it probably exaggerates differences between layers. The slab's free faces can set its gap. The melt's height is fixed by an assumed volume for each oxide, which the added thickness mostly repeats.", "note": "This is one small glass. Its step scatters from glass to glass by 0.6 to 1.2 V, depending on the layer, so only the mean of many is a prediction. A state's shares are as the DFT code divides it among the atoms, and another division would give other shares.", "zero_of_the_shifts": "The blank only adds HfO₂ to HfO₂, which should shift nothing, yet its vacuum step lies 0.26 ± 0.05 V from that of the stack with no layer, for an unknown cause. So the zero of these shifts is unsure by about that much, and those from the blank were mostly more negative than the measured ones.", "threshold_shift_of_all_cells_V": {"mean": -0.888, "standard_error": 0.074, "cells": 128, "mean_from_the_stack_with_no_layer": -0.624}, "r2SCAN": {"vacuum_step_hafnia_less_silica_eV": -0.364, "slab_gap_eV": 4.185, "highest_filled_state_shares": {"O": 0.93, "Si": 0.0, "Hf": 0.02, "Ba": 0.01, "La": 0.04}, "lowest_empty_state_shares": {"O": 0.67, "Si": 0.19, "Hf": 0.02, "Ba": 0.02, "La": 0.09}, "threshold_shift_V": -1.497, "largest_force_left_eV_per_angstrom": 0.103, "dopants": {"Ba": {"effective_coordination_number": 5.6, "oxygen_bond_angstrom": 2.745, "share_of_its_oxygens_on_Si": 0.3, "share_of_its_oxygens_on_Hf": 0.4}, "La": {"effective_coordination_number": 5.01, "oxygen_bond_angstrom": 2.413, "share_of_its_oxygens_on_Si": 0.32, "share_of_its_oxygens_on_Hf": 0.55}}, "Si_O_Si_bridges": 45, "oxygens_on_one_Si": 6, "O_O_bonds": 0}, "structure_from_the_learned_potentials": {"cell_angstrom": [10.5, 10.5, 29.0], "elements": "O O O O Si O Si O O O O O Si O O Si Si Si O Si Si O O O Si O Si O O Si O O O Si O O O O O Si Si O O Si O O O O O Si Si O O O O O O Si Si O Si O O O Si Si O O Si O O Si O Hf Hf O O O O O O O O O O O O Hf O O Hf Hf O O O Hf Hf O O Hf O Hf Hf O Hf Hf Hf Hf O O Hf O Hf O O O O O O O O O O Hf O O O O Hf Hf Hf Hf O O O O Hf O Hf O O Hf O O Ba Ba O La O La La O La O O O O O La O La O O", "tags": "0100111100100001010001101111000100100000111011001000101111110001101011012121122222111221122212221112111211211122221211112111212221121222222121111111111111111111111", "positions_angstrom": [[7.958, 3.794, 7.406], [6.08, 8.639, 9.868], [5.118, 6.359, 5.106], [9.864, 5.05, 5.855], [2.947, 9.552, 9.371], [0.899, 2.726, 9.581], [3.242, 4.451, 10.733], [4.614, 9.394, 12.279], [9.252, 0.925, 7.557], [0.346, 1.408, 5.424], [4.801, 4.866, 11.042], [6.62, 9.999, 7.419], [1.799, 3.466, 8.368], [5.679, 4.941, 7.194], [5.818, 0.955, 5.246], [8.514, 7.905, 11.917], [1.825, 1.175, 6.101], [5.921, 9.264, 11.383], [1.164, 7.209, 6.312], [4.845, 2.131, 5.797], [5.746, 4.946, 5.562], [6.517, 3.713, 9.492], [6.137, 2.739, 11.908], [1.703, 10.051, 6.107], [1.071, 1.196, 10.088], [7.011, 8.42, 12.259], [7.94, 5.391, 13.324], [7.371, 4.956, 11.831], [5.318, 7.782, 7.435], [0.31, 5.913, 6.886], [3.46, 8.271, 5.76], [2.79, 3.346, 11.81], [8.858, 8.914, 8.586], [5.643, 9.071, 8.368], [2.886, 8.435, 10.531], [2.117, 8.838, 8.186], [7.311, 4.863, 5.097], [4.976, 3.59, 5.045], [1.847, 2.175, 7.389], [2.095, 8.552, 6.587], [9.607, 7.547, 9.203], [9.419, 9.297, 12.05], [8.702, 0.551, 10.148], [9.296, 1.217, 5.927], [9.007, 4.424, 14.069], [3.147, 3.884, 9.171], [4.357, 10.012, 8.686], [9.771, 6.56, 7.912], [8.597, 7.218, 10.443], [6.4, 3.652, 7.878], [5.002, 7.804, 5.835], [8.697, 2.614, 5.351], [0.53, 7.594, 9.962], [8.28, 0.032, 5.378], [0.426, 0.043, 9.151], [8.457, 1.276, 12.629], [2.335, 5.803, 10.787], [9.347, 10.441, 8.788], [6.827, 1.351, 12.43], [1.369, 7.441, 12.563], [6.719, 10.214, 5.782], [3.318, 1.574, 5.524], [5.481, 2.404, 7.307], [0.381, 1.008, 11.577], [9.366, 0.374, 11.62], [8.514, 4.124, 5.909], [2.58, 0.528, 10.135], [6.064, 8.851, 5.158], [6.234, 4.122, 11.036], [6.797, 5.819, 14.367], [1.253, 4.799, 7.619], [1.766, 7.33, 11.033], [6.235, 2.455, 22.131], [8.844, 9.356, 19.841], [7.7, 2.453, 23.524], [6.469, 7.775, 16.548], [9.952, 5.952, 18.338], [0.982, 5.956, 22.134], [0.983, 9.46, 22.131], [0.985, 2.459, 22.141], [8.958, 9.469, 21.933], [3.746, 7.709, 23.89], [4.725, 2.652, 18.194], [10.158, 4.198, 20.23], [2.059, 5.935, 18.074], [6.552, 4.201, 23.953], [3.71, 9.47, 21.935], [0.808, 0.637, 18.259], [5.263, 0.699, 16.466], [3.745, 4.207, 23.901], [5.122, 7.704, 22.424], [7.705, 5.952, 23.523], [7.331, 6.057, 18.36], [1.308, 7.708, 23.943], [8.961, 2.456, 21.942], [5.116, 0.706, 22.423], [6.282, 4.147, 18.559], [2.018, 9.419, 18.02], [4.879, 4.195, 20.28], [10.366, 0.709, 22.426], [4.823, 0.759, 20.2], [6.155, 7.82, 18.601], [3.329, 9.418, 19.753], [6.558, 7.704, 23.949], [3.48, 5.946, 19.725], [5.796, 0.683, 18.366], [7.705, 9.457, 23.52], [3.414, 2.532, 19.796], [10.018, 9.469, 18.257], [9.819, 0.718, 20.242], [2.455, 5.956, 23.52], [6.232, 9.455, 22.134], [2.453, 2.457, 23.528], [8.992, 4.208, 23.897], [2.264, 0.711, 19.844], [1.301, 0.706, 23.952], [0.774, 0.973, 16.305], [4.862, 5.842, 18.181], [2.321, 7.672, 19.891], [7.438, 4.002, 16.833], [8.992, 0.705, 23.898], [7.224, 9.748, 18.682], [2.325, 4.255, 19.975], [8.7, 6.002, 19.891], [6.549, 0.706, 23.949], [4.71, 9.33, 18.315], [3.743, 0.709, 23.897], [1.304, 4.21, 23.955], [10.37, 7.709, 22.421], [8.846, 2.569, 19.875], [0.829, 7.684, 18.27], [10.369, 4.205, 22.429], [10.141, 7.718, 20.216], [8.959, 5.958, 21.937], [8.997, 7.71, 23.89], [3.712, 5.954, 21.937], [2.454, 9.46, 23.518], [3.71, 2.461, 21.942], [5.117, 4.202, 22.428], [0.161, 7.493, 16.354], [6.234, 5.952, 22.138], [0.85, 4.287, 18.385], [4.852, 7.63, 20.262], [7.229, 2.068, 18.806], [1.277, 5.074, 13.859], [1.438, 9.054, 14.77], [2.052, 2.551, 18.146], [8.574, 6.263, 16.31], [7.6, 7.734, 20.116], [4.761, 5.908, 15.7], [3.813, 1.216, 12.404], [3.739, 7.776, 15.107], [5.276, 9.433, 14.975], [3.393, 4.101, 15.124], [6.03, 0.986, 13.744], [0.189, 4.213, 16.378], [3.224, 0.496, 14.341], [6.388, 0.338, 11.224], [3.254, 2.096, 16.118], [9.971, 2.445, 18.238], [9.192, 2.674, 15.997], [7.62, 4.241, 20.074], [8.866, 6.782, 13.025]]}, "structure_after_r2SCAN": {"cell_angstrom": [10.5, 10.5, 29.0], "elements": "O O O O Si O Si O O O O O Si O O Si Si Si O Si Si O O O Si O Si O O Si O O O Si O O O O O Si Si O O Si O O O O O Si Si O O O O O O Si Si O Si O O O Si Si O O Si O O Si O Hf Hf O O O O O O O O O O O O Hf O O Hf Hf O O O Hf Hf O O Hf O Hf Hf O Hf Hf Hf Hf O O Hf O Hf O O O O O O O O O O Hf O O O O Hf Hf Hf Hf O O O O Hf O Hf O O Hf O O Ba Ba O La O La La O La O O O O O La O La O O", "tags": "0100111100100001010001101111000100100000111011001000101111110001101011012121122222111221122212221112111211211122221211112111212221121222222121111111111111111111111", "positions_angstrom": [[7.958, 3.794, 7.406], [6.108, 8.655, 9.854], [5.118, 6.359, 5.106], [9.864, 5.05, 5.855], [2.943, 9.551, 9.375], [0.88, 2.738, 9.558], [3.225, 4.46, 10.69], [4.602, 9.38, 12.213], [9.252, 0.925, 7.557], [0.346, 1.408, 5.424], [4.783, 4.864, 11.004], [6.62, 9.999, 7.419], [1.799, 3.466, 8.368], [5.679, 4.941, 7.194], [5.818, 0.955, 5.246], [8.526, 7.938, 11.912], [1.825, 1.175, 6.101], [5.932, 9.296, 11.359], [1.164, 7.209, 6.312], [4.845, 2.131, 5.797], [5.746, 4.946, 5.562], [6.47, 3.618, 9.474], [6.158, 2.784, 11.946], [1.703, 10.051, 6.107], [1.063, 1.211, 10.072], [7.035, 8.483, 12.235], [7.784, 5.41, 13.128], [7.383, 5.008, 11.594], [5.318, 7.782, 7.435], [0.31, 5.913, 6.886], [3.46, 8.271, 5.76], [2.782, 3.284, 11.675], [8.858, 8.914, 8.586], [5.643, 9.071, 8.368], [2.869, 8.438, 10.526], [2.117, 8.838, 8.186], [7.311, 4.863, 5.097], [4.976, 3.59, 5.045], [1.847, 2.175, 7.389], [2.095, 8.552, 6.587], [9.611, 7.552, 9.193], [9.443, 9.319, 12.072], [8.683, 0.54, 10.143], [9.296, 1.217, 5.927], [8.71, 4.379, 13.941], [3.157, 3.908, 9.119], [4.357, 10.012, 8.686], [9.771, 6.56, 7.912], [8.624, 7.25, 10.447], [6.4, 3.652, 7.878], [5.002, 7.804, 5.835], [8.697, 2.614, 5.351], [0.556, 7.593, 9.878], [8.28, 0.032, 5.378], [0.419, 0.051, 9.14], [8.441, 1.286, 12.623], [2.337, 5.816, 10.755], [9.342, 10.439, 8.79], [6.803, 1.361, 12.444], [1.217, 7.477, 12.474], [6.719, 10.214, 5.782], [3.318, 1.574, 5.524], [5.481, 2.404, 7.307], [0.362, 1.027, 11.55], [9.355, 0.389, 11.616], [8.514, 4.124, 5.909], [2.571, 0.544, 10.095], [6.064, 8.851, 5.158], [6.202, 4.106, 10.986], [6.539, 5.848, 14.03], [1.253, 4.799, 7.619], [1.738, 7.326, 10.997], [5.703, 2.319, 21.826], [8.354, 9.22, 19.533], [7.167, 2.317, 23.218], [6.082, 7.685, 16.279], [9.469, 5.828, 18.048], [0.449, 5.82, 21.829], [0.45, 9.324, 21.826], [0.452, 2.323, 21.835], [8.425, 9.333, 21.628], [3.214, 7.573, 23.585], [4.199, 2.521, 17.93], [9.632, 4.061, 19.936], [1.571, 5.778, 17.802], [6.02, 4.065, 23.648], [3.177, 9.334, 21.629], [0.285, 0.505, 17.981], [4.768, 0.607, 16.226], [3.212, 4.071, 23.595], [4.59, 7.568, 22.119], [7.172, 5.816, 23.217], [6.834, 5.933, 18.079], [0.775, 7.572, 23.638], [8.428, 2.32, 21.636], [4.584, 0.57, 22.118], [5.774, 4.02, 18.254], [1.516, 9.294, 17.7], [4.363, 4.077, 19.977], [9.834, 0.573, 22.12], [4.296, 0.617, 19.915], [5.667, 7.7, 18.329], [2.825, 9.282, 19.444], [6.025, 7.568, 23.644], [2.993, 5.8, 19.415], [5.293, 0.566, 18.107], [7.172, 9.321, 23.214], [2.893, 2.389, 19.519], [9.51, 9.29, 17.926], [9.32, 0.578, 19.913], [1.922, 5.82, 23.214], [5.699, 9.319, 21.829], [1.92, 2.321, 23.223], [8.46, 4.072, 23.592], [1.741, 0.553, 19.556], [0.768, 0.57, 23.647], [0.254, 0.849, 16.019], [4.376, 5.71, 17.86], [1.818, 7.54, 19.574], [6.868, 3.909, 16.5], [8.459, 0.569, 23.593], [6.726, 9.644, 18.41], [1.818, 4.117, 19.706], [8.196, 5.872, 19.594], [6.017, 0.57, 23.644], [4.217, 9.195, 18.008], [3.21, 0.573, 23.591], [0.771, 4.074, 23.65], [9.837, 7.572, 22.116], [8.322, 2.438, 19.576], [0.365, 7.534, 17.986], [9.836, 4.069, 22.124], [9.636, 7.582, 19.92], [8.427, 5.822, 21.632], [8.464, 7.574, 23.585], [3.179, 5.817, 21.632], [1.921, 9.324, 23.213], [3.177, 2.325, 21.637], [4.584, 4.066, 22.123], [-0.191, 7.288, 16.017], [5.701, 5.816, 21.833], [0.357, 4.14, 18.142], [4.341, 7.49, 19.954], [6.709, 1.96, 18.509], [0.91, 5.389, 14.149], [1.073, 9.099, 14.621], [1.524, 2.388, 17.898], [8.111, 6.194, 16.07], [7.098, 7.611, 19.821], [4.494, 5.768, 15.368], [3.792, 1.261, 12.311], [3.373, 7.62, 14.887], [4.912, 9.312, 14.8], [3.06, 4.02, 14.911], [6.032, 0.962, 13.757], [-0.169, 4.052, 16.148], [2.926, 0.453, 14.09], [6.36, 0.384, 11.206], [2.789, 2.046, 15.881], [9.443, 2.318, 17.939], [8.741, 2.584, 15.667], [7.113, 4.112, 19.766], [8.794, 6.771, 13.003]]}, "run_times": ["melt and quench of 2 cells with the learned potential PET-MAD, 64 runs (163 atoms): 2,052 to 6,384 s each on 4 vCPUs (AMD EPYC, Intel Xeon).", "r²SCAN relaxation, 128 runs (163 atoms): 150 to 1,364 s each on 16 vCPUs (AMD EPYC, Intel Xeon).", "HSE06 single point, 4 runs (163 atoms): 572 to 714 s each on 16 vCPUs (AMD EPYC)."]}